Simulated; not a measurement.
{"formula": "La6SiSe2S3", "space_group": "C2/m", "property": "surface energy and work function", "of": {"face": "(1 0 0)", "termination": "La2SeS, with La2SiS at 2.99 Å beneath it as cut"}, "method": {"name": "r²SCAN+rVV10 on a slab", "program": "dft", "known_error": "In our r²SCAN tests, work functions were 0.2 eV too low on average and up to 0.7 (37 faces of 16 crystals), and five elements' mean surface energies within 21% of measurement; compounds' are untested."}, "notes": ["The surface stress is rough: in our test on one face of a metal, it went from 0.8 to 1.9 N/m with the mesh and the thickness.", "The cut breaks 5.5 La–S (3.01 Å) and 5.5 La–Se (3.05 Å) bonds per nm², for the two new faces together.", "The slab is bare and stoichiometric. A learned potential (PET-OMat) chose its cut and starting positions, from which r²SCAN+rVV10 relaxed it. A reconstruction may have been missed, and no other thickness was tried."], "structure": {"cell": {"a": 18.486, "b": 4.255, "c": 8.48, "beta": 102.97}, "sites": [["La", "4i", 0.1619, 0, 0.5907], ["La", "4i", 0.1652, 0, 0.0738], ["La", "4i", 0.4983, 0, 0.248], ["Si", "2a", 0, 0, 0], ["Se", "4i", 0.3309, 0, 0.6631], ["S", "2c", 0, 0, 0.5], ["S", "4i", 0.3324, 0, 0.1683]], "relaxed_in": "r²SCAN+rVV10", "starting_structure": "a calculated one from the Alexandria database", "slab": {"atoms": 24, "thickness_A": 18.0, "surface_cell": {"a": 4.25, "b": 8.48, "gamma": 90.0}}}, "values": {"surface_energy_J_per_m2": 0.67, "work_function_eV": 2.38, "tensile_surface_stress_averaged_over_directions_N_per_m": 1.2, "outer_atoms_move_out_from_slab_middle_A": {"La": -0.11, "S": 0.04, "Se": 0.13}}, "ground_state": {"method": "r²SCAN+rVV10", "program": "dft", "energy_above_hull_meV_per_atom": 18, "magnetic_order": "none"}, "run_times": {"this_property": ["The learned potential PET-OMat, first guess at the structure, which DFT may not use (12 atoms): 7 s on 4 vCPUs (AMD EPYC).", "The learned potential PET-OMat, screening and relaxations of candidate slabs, 3 runs (at most 112 atoms): from 33 s (1 face) to 3.0 min (17 faces) on 16 vCPUs (AMD EPYC), summing to 4.2 min.", "r²SCAN+rVV10 relaxation in a fixed cell, 5 runs (cell with vacuum): from 53 s (48 atoms, 12 k-points, 4 steps) to 84 s (24 atoms, 36 k-points, 5 steps) on 16 vCPUs, summing to 5.6 min.", "r²SCAN+rVV10 single point, 9 runs: from 27 s (24 atoms, 91 k-points, cell with vacuum) to 92 s (24 atoms, 78 k-points, cell with vacuum) on 16 vCPUs (AMD EPYC), summing to 7.3 min.", "Together these used 4.6 vCPU-hours.", "These runs were for 5 cuts of its faces together."]}}